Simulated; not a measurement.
{"formula": "KNa2YSi6O15", "space_group": "Imma", "property": "point defect", "of": {"defect": "K on Na's site"}, "method": {"name": "r²SCAN supercell at one k-point, searched from several starting structures in PBEsol, corrected for its size, and set against HSE06's band edges", "program": "VASP 6.6.1, with our DFT code for the band edges and the permittivity, and pydefect 0.10.1 for the correction"}, "notes": ["Charges from +2 to −2 were calculated, in a supercell of 100 atoms whose images lie 10.1 Å apart. There, at one mean-value k-point, away from Γ, VASP relaxed 15 defect structures with PBEsol, and then, with r²SCAN, the best at each charge that the defect held. A relaxation stops, often at its first step in the second functional, once it is predicted to gain under 4 meV more in the first or 8 meV in the second, and that gain is counted. One that runs out of steps may have up to 50 meV left. The size correction (after Kumagai and Oba) uses a static permittivity of 5.8 to 7.6 by axis.", "O₂ is taken as no richer than at 1000 K and 1 bar, and all else is at 0 K.", "An electron that might trap itself beside it wasn't sought. Only the nearest neighbours are listed, so longer bonds may be left out. HSE06 often makes so wide a gap too narrow, by a few tenths of an eV or, in the widest, by over 2 eV, so levels may lie further from one edge or both than is given, and one just inside the true gap may be missed. The edges' error also passes into the formation energies of charged states, and of those with a shallow or localised carrier.", "The remaining notes are on the crystal's structure and ground state.", "The gap in r²SCAN is typically 20 to 30% too narrow, by our tests."], "caution": "Some of these results are doubtful; see the notes after them.", "structure": {"cell": {"a": 8.567, "b": 14.973, "c": 10.611}, "sites": [["K", "4e", 0, 0.25, 0.1803], ["Na", "8g", 0.25, 0.508, 0.25], ["Y", "4a", 0, 0, 0], ["Si", "8h", 0, 0.15, 0.7154], ["Si", "16j", 0.1722, 0.1456, 0.4686], ["O", "4e", 0, 0.25, 0.7749], ["O", "8h", 0, 0.0724, 0.8163], ["O", "8h", 0, 0.1202, 0.408], ["O", "8i", 0.2043, 0.25, 0.429], ["O", "16j", 0.1526, 0.1391, 0.6218], ["O", "16j", 0.1906, 0.0862, 0.0847]], "relaxed_in": "r²SCAN", "starting_structure": "a calculated one from the Materials Project"}, "values": {"host_band_gap_eV": 6.71, "stable_charges": [0], "transition_levels": [], "formation_energy_with_fermi_level_at_valence_band_top_eV": {"0": 0.36}, "formation_energy_with_fermi_level_in_mid_gap_eV": 0.36, "growth_for_these_energies": {"favours_the_defect": "most", "chemical_potentials_from_elements_at_0_K_eV": {"K": -2.52, "Na": -2.69}, "in_equilibrium_with": ["solid K₃YSi₆O₁₅ (structure by analogy)"]}, "opposite_growth": {"chemical_potentials_from_elements_at_0_K_eV": {"K": -3.27, "Na": -2.66}, "in_equilibrium_with": ["solid Na₃YSi₆O₁₅ from the Materials Project"], "adds_to_formation_energy_eV": 0.78}}, "ground_state": {"method": "r²SCAN", "program": "our DFT code", "energy_above_hull_meV_per_atom": 0, "magnetic_order": "none"}, "notes_on_the_results": {"notes": ["Aligned by the mean electrostatic potential, HSE06's valence-band top lies 0.84 eV below r²SCAN's, and its conduction-band bottom 0.28 eV above r²SCAN's, whose gap is 5.60 eV with the supercell's settings. Unless it is said below, a deep level stays put while those edges move, so its depth changes by that edge's shift.", "At a charge of 0, it has 6 O at 2.54 to 2.70 Å, where Na had 6 O at 2.31 to 2.53 Å. At a charge of +1 the defect has the localised hole. It is shared by two O, which close from 3.15 to 2.45 Å and hold 47% and 43% of its orbital.", "The following capture's numbers are only for information, and aren't settled, since the energy of one of its two charges isn't. At a charge of +1 the defect can capture an electron from the conduction-band bottom, which frees 5.70 eV. The atoms then move, by 5.7 amu^½ Å in mass-weighted distance, and give 1.73 eV to phonons, so the emission peaks at 3.96 eV. Of that relaxation, 0.41 eV is the correction for the cell's size, mostly for the ions' polarisation beyond it. The motion and its forces are only those within the cell. By the forces that set off that motion, the phonons' mean energy is 72 meV, and so the Huang–Rhys factor is 24. That makes the band 0.83 eV wide at half its height in the cold, and 0.88 eV at 300 K. The two states' parabolas cross 2.3 eV up, which is the classical barrier to capture without light. Any error in HSE06's gap passes into these energies.", "A hole traps itself beside it by 1.01 eV, and in the perfect crystal by 1.08 eV, so the defect hardly binds it, and the energy and levels at a charge of +1 aren't counted.", "These numbers aren't settled, and are only for information. With the Fermi level at the valence-band top, the formation energy came out at −0.65 eV at a charge of +1. A localised carrier's energy is from an orbital of the distorted cell without it, and moves with its band edge from r²SCAN to HSE06. Counted from the valence-band top, the runs put the level (+1/0) at 1.01 eV."], "on_the_method": {"known_error": "This sort of defect wasn't checked systematically, but donors' levels deeper than 0.1 eV were 0.4 eV from measured ones on average, and anion vacancies' 0.6 eV; formation energies were 0.5 eV off for Schottky and Frenkel pairs, nearly all in halides, and a like calculation of neutral oxygen vacancies was 0.8 eV off."}}, "run_times": {"this_property": ["Our DFT code, r²SCAN single point (50 atoms, 16 k-points): 23 s on 4 vCPUs (AMD EPYC).", "Our DFT code, HSE06 single point with band energies (50 atoms, 16 k-points, bands at 2 k-points): 3.1 min on 32 vCPUs (AMD EPYC).", "Our DFT code, r²SCAN single point with band energies (50 atoms, 36 k-points, bands at 4 k-points): 26 s on 16 vCPUs (AMD EPYC).", "Our DFT code, r²SCAN DFPT Γ-point phonons, permittivity and Born charges with their ground state (50 atoms, 16 k-points, further k-points of its own for the field's response): 2.2 min on 16 vCPUs (AMD EPYC).", "pydefect, finite-size charge corrections, 17 runs: 2 to 4 s each on 4 vCPUs, summing to 51 s.", "Its runs, timed or not, include those on the perfect crystal, and any on an element, but not those behind its hull of competing phases."]}}